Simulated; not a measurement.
{"formula": "Li3Pb2US6", "space_group": "C2/m", "property": "effective masses", "method": {"name": "r²SCAN without spin–orbit coupling or phonons, as the bare bands' conductivity masses, averaged over each edge's carriers at 300 K", "program": "The DFT code and BoltzTraP2 26.3.1"}, "notes": ["A carrier's mass is the harmonic mean over directions.", "The distance to the next band is the least at one k-point, among the states within 0.1 eV of the edge.", "The moments are held in their order, which a real crystal may have lost at 300 K. Another order, even of nearly the same energy, can halve or double a heavy mass.", "Values are capped at 50 mₑ. A heavier mass is only rough, and the interpolation's noise can make it far too light.", "In reality an actinide's 5f bands are much changed by spin–orbit coupling and by correlation, which are left out, so the figures for any edge that is made of them are only a rough guide.", "The remaining notes are on the crystal's structure and ground state.", "A partly filled 5f shell has several states in r²SCAN, and a calculation can end in one that is up to 0.1 eV per atom above the lowest, with another gap and another ranking of the magnetic orders.", "The ground state's moments on uranium are the spins alone, without the orbital moments that spin–orbit coupling brings. The real moments on uranium, and their order, may be quite different, or they may vanish.", "r²SCAN puts the filled 5f levels of uranium too high and the empty ones too low, so the real gap may be much wider than r²SCAN's.", "With spin–orbit coupling a gap in r²SCAN is usually too narrow, so it needn't be nearer the real one than the gap without.", "r²SCAN can choose the wrong magnetic order, or give one to a crystal that really has none."], "caution": "Some of these results are doubtful; see the notes after them.", "values": {"electron_mass_mₑ": 17, "electron_masses_by_direction_mₑ": {"along b": 9.4, "at 5° from a": 16, "at 5° from the normal to the ab plane": "over 50"}, "electron_density_of_states_mass_mₑ": 8.9, "effective_density_of_conduction_states_at_300_K_per_cm3": 6.6e+20, "distance_to_the_next_conduction_band_of_its_spin_eV": 0.01, "hole_mass_mₑ": 1.8, "hole_masses_by_direction_mₑ": {"at 6° from a": 1.1, "along b": 2.0, "at 6° from the normal to the ab plane": 5.0}, "hole_density_of_states_mass_mₑ": 1.4, "effective_density_of_valence_states_at_300_K_per_cm3": 4.2e+19, "distance_to_the_next_valence_band_of_its_spin_eV": 0.03}, "structure": {"cell": {"a": 6.978, "b": 12.564, "c": 6.533, "beta": 109.21}, "sites": [["Li", "2a", 0, 0, 0], ["Li", "4g", 0, 0.369, 0], ["Pb", "4h", 0, 0.1728, 0.5], ["U", "2d", 0, 0.5, 0.5], ["S", "4i", 0.2645, 0, 0.7426], ["S", "8j", 0.2257, 0.353, 0.7563]], "relaxed_in": "r²SCAN", "starting_structure": "a calculated one from the Alexandria database"}, "ground_state": {"method": "r²SCAN", "program": "dft", "energy_above_hull_meV_per_atom": 12, "magnetic_order": "antiferromagnetic"}, "notes_on_the_results": {"notes": ["Electrons: 9.38 mₑ along b, 16.0 at 5° from a and 86 at 5° from the normal to the ab plane, with a harmonic mean of 16.6. Their density-of-states mass, with all bands and valleys, is 8.85 mₑ. At the edge's own wavevector, the next band of its spin lies 0.11 eV higher. Among the states within 0.1 eV of the edge, that vertical distance falls to about 0.01 eV.", "The magnetic cell is twice as large as the crystal's primitive cell. That folds the bands, so the next band can be the same one, brought from another wavevector."], "on_the_method": {"known_error": "We have no test on magnets or on bands as narrow as its electrons', whose masses depend strongly on the functional, and whose real carriers often hop as small polarons."}}, "run_times": {"this_property": ["r²SCAN single point with band energies, 6 runs (24 atoms, 80 k-points, spin-polarised): from 17 s (bands at 34 k-points) to 1.7 min (bands at 267 k-points) on 16 vCPUs, summing to 5.3 min.", "BoltzTraP2, band interpolation and Boltzmann transport (24 atoms, 24 bands, 737 irreducible k-points): 31 s on 4 vCPUs (AMD EPYC).", "Together these used 87 vCPU-minutes."]}}